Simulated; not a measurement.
{"material": "amorphous Si₅₀S₅₀", "nominal_atomic_percent": {"S": 50.0, "Si": 50.0}, "how_its_cells_were_made": "A learned potential (a NEP) cooled 6 melts of about 100 atoms (starting temperature 1200 K) at 0.7 K/ps, under 0.3 GPa, and another, PET-MAD, annealed them. VASP, in r²SCAN+rVV10 without spin, then relaxed each glass's atoms and volume at 0 K. The melts were cooled under a load, which was chosen to bring six trial glasses near their measured densities. So fast a quench leaves more disorder than a real glass has, and the composition may really crystallise or unmix.", "cells": 6, "density": {"method": "The volume that VASP's r²SCAN+rVV10 gave after the learned potential's quench.", "known_error": "It was about 4% under the measured density in 32 chalcogenide glasses and films.", "g_per_cm3": 1.97}, "thermal_conductivity": {"method": "Calculated by the harmonic theory of Allen and Feldman, in r²SCAN+rVV10 without spin, by our plane-wave PAW DFT code. That relaxed each cell's atoms again at its volume, to 0.003 eV/Å, and found its force constants by perturbation theory, at 300 eV and Γ. They were interpolated to 4×4×4 wavevectors, with the long-ranged forces of the Born charges. Those forces are left out in cell 2, where the filled and empty levels at that k-point, which may be a defect's, lie within 0.5 eV, and the levels there are smeared by 0.05 eV. A mode's diffusivity sums its couplings to the others by the heat flux, and we gave that sum's delta function a Gaussian's standard deviation of 0.85 to 0.89 meV, which is four spacings of the lower half of the modes. The modes have Bose–Einstein statistics, and the structure is frozen at every temperature. Anharmonicity, the long free paths of sound waves, any electrons' heat and a film's interfaces are left out.", "known_error": "It usually reads low, and it failed its check on changes. For about 35 chalcogenide glasses and films at room temperature, it gave a median of about 0.75 of the measured value, and 0.6 to 1.15 for eight in ten. Most bulk selenides read about 0.7, as did Ge₂Sb₂Te₅, the best-measured film, while one laboratory's films and two Te-rich glasses mostly read high. It followed the changes among bulk Ge–Ga–Se glasses, but among like tellurides it did worse than assuming none. Other temperatures are unchecked, and many such glasses soften or crystallise below 600 K.", "numerical_tests": "In tests on about ten chalcogenide cells, another k-point moved the value at 300 K by up to 4%, and the recommended 500 eV by about 1% at most. Leaving out the Born charges' forces lowered it by 2 to 6%. VASP's force constants, with our own sum, gave 7% more in one cell. Twice the atoms moved GeSe₂'s by −1 ± 3%.", "at_300_k_w_per_m_k": 0.333, "its_standard_error_over_the_cells": 0.01, "by_cell_at_300_k_w_per_m_k": {"1": 0.29, "2": 0.333, "3": 0.364, "4": 0.356, "5": 0.32, "6": 0.337}, "thermal_diffusivity_at_300_k_mm2_per_s": 0.249, "by_temperature_w_per_m_k": {"100 K": 0.227, "150 K": 0.276, "200 K": 0.304, "250 K": 0.322, "300 K": 0.333, "400 K": 0.347, "500 K": 0.353, "600 K": 0.357}}, "minimum_thermal_conductivity": {"method": "Cahill and Pohl's formula, for comparison, with the speeds of sound from Voigt's averages of VASP's r²SCAN+rVV10 elastic constants. For those a learned potential proposed how the ions follow a strain.", "known_error": "It reads high. For about 35 chalcogenides, the value at 300 K was a median 1.3 times the measured one, and 1.1 to 2.1 for eight in ten. Such cells' Young's moduli average about 14% under the measured ones, so the speeds are probably a little low.", "longitudinal_and_transverse_speeds_km_per_s": [4.39, 2.53], "at_300_k_w_per_m_k": 0.58, "at_high_temperature_w_per_m_k": 0.61}, "thermodynamics": {"method": "Our harmonic sums over the same r²SCAN+rVV10 modes of our DFT code, at constant volume.", "known_error": "They weren't checked against measurements. They leave out anharmonicity, expansion, the glass transition and the configurational entropy.", "heat_capacity_j_per_g_k": {"100 K": 0.324, "150 K": 0.459, "200 K": 0.559, "250 K": 0.63, "300 K": 0.678, "400 K": 0.736, "500 K": 0.767, "600 K": 0.785}, "vibrational_entropy_at_300_k_j_per_k_and_mole_of_atoms": 24.0, "zero_point_energy_mev_per_atom": 55.9}, "vibrations": {"method": "Our sums over the same harmonic r²SCAN+rVV10 modes and Allen–Feldman diffusivities of our DFT code, with the cells pooled. A participation ratio is 1 where all atoms share a mode's energy equally.", "known_error": "They weren't checked against measurements. In four cells of various glasses, VASP's wavenumbers agreed within about 5 cm⁻¹ (root mean square). So small a cell describes the lowest band poorly, and overstates a localised mode's participation ratio.", "columns": ["per cent of the modes", "their mean diffusivity in mm²/s", "per cent of the conductivity at 300 K", "their mean participation ratio at Γ", "per cent of the infrared intensity at Γ, by the Born charges of cells 1, 3, 4, 5 and 6"], "by_wavenumber_per_cm": {"0 to 50": [3.2, 0.803, 12.6, 0.32, 0.1], "50 to 100": [10.1, 0.463, 22.7, 0.39, 0.7], "100 to 150": [12.6, 0.354, 21.3, 0.43, 1.6], "150 to 200": [13.5, 0.275, 17.2, 0.51, 3.6], "200 to 250": [9.5, 0.181, 7.7, 0.44, 3.1], "250 to 300": [3.9, 0.168, 2.8, 0.37, 1.9], "300 to 350": [4.6, 0.182, 3.3, 0.31, 4.3], "350 to 400": [5.8, 0.124, 2.7, 0.29, 6.6], "400 to 450": [8.3, 0.075, 2.2, 0.24, 17.9], "450 to 500": [10.3, 0.111, 3.7, 0.29, 33.3], "500 to 550": [10.9, 0.093, 3.0, 0.26, 17.0], "550 to 600": [6.5, 0.041, 0.7, 0.13, 9.0], "600 to 650": [0.7, 0.01, 0.0, 0.05, 0.8]}}, "dielectric_response": {"method": "Perturbation theory in r²SCAN+rVV10 by our DFT code, on one shifted k-point, with the ions' part from the harmonic modes at Γ. One soft mode can dominate that part in a cell, so these are medians over cells 1, 3, 4, 5 and 6.", "known_error": "These weren't checked against measurements, and defect levels in a quenched cell's gap can inflate them. In 99 chalcogenide cells the electronic constant was a median 6% above that of a method in VASP, and the static one 9%.", "electronic_dielectric_constant": 5.47, "static_dielectric_constant": 7.45, "mean_born_charges_e": {"S": -1.44, "Si": 1.44}}, "run_times": ["r²SCAN+rVV10 relaxation, perturbation theory with a field and Allen–Feldman sums in our DFT code, 5 runs (100 atoms): 287 to 423 s each on 16 vCPUs (AMD EPYC).", "r²SCAN+rVV10 relaxation, perturbation theory and Allen–Feldman sums in our DFT code (100 atoms): 342 s on 16 vCPUs (AMD EPYC)."]}